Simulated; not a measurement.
{"formula": "KTl2BiCl6", "space_group": "R3", "property": "orbital make-up of the electronic states", "method": {"name": "r²SCAN+rVV10, with Löwdin's projections of the states", "program": "our DFT code", "known_error": "In our tests on 61 crystals, our DFT code and VASP agreed within 0.05 eV on a centre and 1 point on a share nine times in ten, but another choice of orbitals often changes a share by 10 to 60% of itself, and typically moves a centre by 0.1 eV, or by 0.3 for an early metal's d and 0.7 for a metal's p."}, "notes": ["Our DFT code projects the states on free atoms' orbitals, made orthogonal by Löwdin's method, and our own script averages over energy, so counts and shares are approximate.", "A shell's centre is the mean energy of the middle 80% of its filled states, over all its element's atoms, and its marks are the means around their 10% and 90% points. Its count includes its share of the bonds, so a formally empty shell has one too.", "Energies are from the valence-band top, and states are counted down to −17 eV. A shell may have gaps between its marks, so its centre is a mean and needn't be a level. Weight in a distant band can pull a mark far out, and the centre too.", "The shares of the highest filled and the lowest empty state are means over any states that are degenerate with them. Those within 0.3 eV can differ, since a flatter band nearby can outweigh that state.", "The rest of the states lies in shells that aren't named, such as most elements' outer s, or in no orbital, as between the atoms. Most metals' empty p shells aren't projected on, so their neighbours' counts and shares take in part of that weight.", "These states are calculated without spin–orbit coupling, which would split Bi 6p and Tl 6p.", "The remaining notes are on the crystal's structure and ground state.", "Without spin–orbit coupling, the gap in r²SCAN+rVV10 of a compound of Pb, Bi or Po can be far wider than the real one, as it is in PbTe and Bi₂Te₃.", "With spin–orbit coupling a gap in r²SCAN+rVV10 is usually too narrow, so it needn't be nearer the real one than the gap without."], "caution": "The crystal's structure or ground state is in some doubt; see the notes after the results.", "structure": {"cell": {"a": 7.889, "c": 17.898}, "sites": [["K", "3a", 0, 0, 0], ["Tl", "3a", 0, 0, 0.231], ["Tl", "3a", 0, 0, 0.743], ["Bi", "3a", 0, 0, 0.5118], ["Cl", "9b", 0.027, 0.7484, 0.6067], ["Cl", "9b", 0.0701, 0.3384, 0.1034]], "relaxed_in": "r²SCAN+rVV10", "starting_structure": "a calculated one from the Alexandria database"}, "values": {"filled_shells": {"K 3p": {"electrons_per_atom": 6.0, "centre_eV": -11.56, "lower_mark_eV": -11.6, "upper_mark_eV": -11.5}, "Tl 6s": {"electrons_per_atom": 2.0, "centre_eV": -2.84, "lower_mark_eV": -4.0, "upper_mark_eV": -0.3}, "Tl 6p": {"electrons_per_atom": 0.7, "centre_eV": null, "lower_mark_eV": null, "upper_mark_eV": -1.2}, "Bi 6s": {"electrons_per_atom": 2.0, "centre_eV": -8.7, "lower_mark_eV": -12.8, "upper_mark_eV": -1.2}, "Bi 6p": {"electrons_per_atom": 1.8, "centre_eV": null, "lower_mark_eV": null, "upper_mark_eV": -3.0}, "Cl 3p": {"electrons_per_atom": 5.5, "centre_eV": -1.56, "lower_mark_eV": -3.3, "upper_mark_eV": -0.5}}, "shares_within_0.3_eV_of_the_valence_band_top_percent": {"Cl 3p": 75, "Tl 6s": 15, "Bi 6s": 8, "Tl 6p": 1, "the rest": 1}, "shares_within_0.3_eV_of_the_conduction_band_bottom_percent": {"Bi 6p": 41, "Tl 6p": 32, "Cl 3p": 13, "Tl 6s": 1, "the rest": 13}, "shares_of_the_highest_filled_state_percent": {"Cl 3p": 72, "Tl 6s": 17, "Bi 6s": 9, "Tl 6p": 2, "the rest": 1}, "shares_of_the_lowest_empty_state_percent": {"Bi 6p": 37, "Tl 6p": 36, "Cl 3p": 11, "Tl 6s": 1, "the rest": 15}}, "ground_state": {"method": "r²SCAN+rVV10", "program": "our DFT code", "energy_above_hull_meV_per_atom": 50, "magnetic_order": "none"}, "notes_on_the_results": {"notes": ["Part of Tl 6p lies far down, among the s bands, which pull its lower mark down to −14.1 eV, and can pull its centre too, which comes out at −4.12 eV, so neither is given as a value.", "Part of Bi 6p lies far down, among the s bands, which pull its lower mark down to −14.0 eV, and can pull its centre too, which comes out at −4.47 eV, so neither is given as a value.", "The highest energy at which K 3p holds most of the states is −11.51 eV, and the next band begins 2.05 eV above that.", "The remaining notes are on the crystal's structure and ground state.", "The crystal's relaxation moved far from the starting structure."]}, "run_times": {"this_property": ["Our DFT code, r²SCAN+rVV10 single point with density of states (10 atoms, 4×4×4 k-mesh, 9×9×9 k-mesh for the density of states): 39 s on 16 vCPUs (Intel Xeon)."]}}